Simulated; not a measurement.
{"formula": "BaEr2CuO5", "space_group": "Pnma", "property": "relaxed structure and ground state", "method": {"name": "PBE0", "program": "our DFT code", "in_general": "The crystal is relaxed with density functional theory in our DFT code, a plane-wave PAW code, using PBE0, a hybrid functional with a quarter of exact exchange, with spin. DFT starts from a learned potential's guess (PET-MAD or PET-OMat) where that lies near the starting structure, and from the starting structure too where the guess goes far. A few collinear magnetic orders are tried wherever a moment survives, and the relaxation keeps the starting symmetry unless such an order lowers it. All this is at 0 K, for perfectly ordered crystals, without zero-point energy, spin–orbit coupling, a Hubbard U or long-range dispersion forces. Here r²SCAN relaxes each crystal first and searches its magnetic orders. PBE0 then relaxes it again on a coarser k-mesh, and its energy is corrected to the usual mesh by the change that r²SCAN shows between the two. In HSE06, where we tested it, that leaves an error of about 2 meV per atom in an insulator, and up to 20 in a metal. Where both functionals give a crystal no moments and a gap of over 0.15 eV, and r²SCAN shows that the coarser mesh displaces its structure, that is corrected in the same way.", "caveats": ["Holding 4f in the core can leave false steps in formation energy against La and Lu, which keep it in the valence. We haven't measured them in PBE0. A frozen 4f shell overstates the lanthanides' contraction. In our r²SCAN tests against measured cells, insulators' volumes were typically 2% too large with Pr or Nd and 1 to 2% too small with Dy to Tm, against 0.5% too large with Y, La or Lu.", "Our PAW files hold the 4f electrons of Er in the core, as those of a trivalent ion, so its 4f moments and levels are left out unless a method treats that shell by name."]}, "notes": ["Er is calculated as trivalent, with its 4f electrons held in the core, so their moment and levels are left out. Its PAW file is pslibrary's, regenerated by Quantum ESPRESSO 7.5's atomic code with an added f projector that was set by agreement with VASP.", "Holding 4f in the core can leave false steps in formation energy against La and Lu, which keep it in the valence. We haven't measured them in PBE0. A frozen 4f shell overstates the lanthanides' contraction. In our r²SCAN tests against measured cells, insulators' volumes were typically 2% too large with Pr or Nd and 1 to 2% too small with Dy to Tm, against 0.5% too large with Y, La or Lu."], "values": {"volume_Å3_per_atom": 13.32, "density_g_per_cm3": 8.53, "band_gap_eV": 4.56, "least_direct_gap_eV": 4.56, "magnetic_order_without_4f_moments": "antiferromagnetic", "net_spin_moment_without_4f_moments_μB_per_formula_unit": 0.0, "largest_atomic_spin_moment_without_4f_moments_μB": 0.71}, "structure": {"cell": {"a": 12.051, "b": 5.61, "c": 7.091}, "sites": [["Ba", "4c", 0.0958, 0.25, 0.0693], ["Er", "4c", 0.2123, 0.25, 0.6155], ["Er", "4c", 0.4262, 0.25, 0.8967], ["Cu", "4c", 0.3398, 0.25, 0.2851], ["O", "4c", 0.3997, 0.25, 0.5835], ["O", "8d", 0.0683, -0.0057, 0.662], ["O", "8d", 0.2279, 0.0035, 0.3569]], "relaxed_in": "PBE0", "starting_structure": "a measured one from the Crystallography Open Database", "before_relaxation": {"space_group": "Pnma", "cell": {"a": 12.12, "b": 5.613, "c": 7.093}, "sites": [["Ba", "4c", 0.096, 0.25, 0.0719], ["Er", "4c", 0.2113, 0.25, 0.6164], ["Er", "4c", 0.427, 0.25, 0.8973], ["Cu", "4c", 0.3408, 0.25, 0.284], ["O", "4c", 0.4084, 0.25, 0.5609], ["O", "8d", 0.0834, 0.0063, 0.6685], ["O", "8d", 0.2197, 0.0004, 0.3371]]}}, "measured": ["Measured at an unlisted temperature: a = 12.120 Å, b = 5.613 Å and c = 7.093 Å (Kan et al., Journal of the European Ceramic Society 21, 2593, 2001; COD 1526526). The relaxed volume is 0.7% smaller. In the measured cell, the relaxed fractional coordinates put every atom within 0.20 Å of its measured place. One Ba atom's 5 nearest O in the measured crystal lie at a mean of 2.73 Å, and in the relaxed one the same atoms lie at a mean of 2.82 Å. Either the calculation or the measurement may be at fault, since published coordinates are often much less sure than the cell."], "notes_on_the_results": {"notes": ["Relaxed BaEr₂CuO₅: space group Pnma, 36 atoms in the primitive cell, 13.32 Å³ per atom, 8.53 g/cm³", "Neighbours: Ba has 11 O at 2.60 to 3.24 Å and 2 Cu at 3.25 and 3.31 Å. Er1 has 7 O at 2.27 to 2.34 Å. Er2 has 7 O at 2.24 to 2.36 Å and 1 Cu at 2.94 Å. Cu has 5 O (2 at 1.97, 2 at 2.00 and 1 at 2.24 Å) and 2 Er at 2.80 and 2.94 Å [CuO₅ square pyramid]. O1 has 1 Cu at 2.24 Å, 2 Er at 2.24 and 2.27 Å and 3 Ba (1 at 2.60 and 2 at 2.81 Å). O2 and O3 have 1 Cu at 1.97 to 2.00 Å, 3 Er at 2.27 to 2.36 Å and 2 Ba at 2.93 to 3.24 Å. The shortest Er–Er distance is 3.26 Å, Ba–Er 3.51 Å and Ba–Ba 3.76 Å.", "DFT ends in this structure both from the starting structure and from a learned potential's guess. Those two relaxations were in r²SCAN, from whose result PBE0 went on.", "Formation energy: −2.896 eV per atom, from bcc Ba (space group Im-3m), hcp Er (space group P6_3/mmc), fcc Cu (space group Fm-3m) and O₂ molecules.", "Magnetism: antiferromagnetic, with no net moment. Spins are opposed in half of the Cu–Cu pairs at 5.01 Å and in all at 5.61 Å. The spins form alternating (011) layers, 4.4 Å apart. The moments within atomic spheres, whose radii are about 0.4 of each atom's shortest bond and so grow with it, are Cu ±0.71, O2 ±0.07, O3 ±0.07 μB. Er's 4f moment is left out, since its 4f electrons are held in the core. r²SCAN searched the magnetic orders from 14 collinear starts, and its best with opposed spins was then relaxed in PBE0, as were parallel spins. In PBE0 it lies 7.1 meV per Cu below them. The hybrid's coarser k-mesh shifts r²SCAN's own difference between the two by 8 meV per Cu, and may shift the hybrid's by much of that. So that difference isn't given as the energy between orders. In r²SCAN itself, the best order with opposed spins lies 10.7 meV per Cu below parallel spins.", "r²SCAN had relaxed the crystal to 13.31 Å³ per atom.", "Band gap (PBE0): 4.56 eV, direct. That is in the zone of the magnetic cell, which is twice as large as the crystal's primitive cell and folds its bands. On this structure r²SCAN's gap is 1.60 eV, and direct."]}, "run_times": {"this_calculation": ["The learned potential PET-OMat, first guess at the structure, which DFT may not use (36 atoms): 9 s on 4 vCPUs (Intel Xeon).", "Our DFT code, r²SCAN single point, 27 runs (spin-polarised): from 10 s (36 atoms, 32 k-points, light settings) to 66 s (36 atoms, 80 k-points) on 16 vCPUs, summing to 12 min.", "Our DFT code, r²SCAN single point, 2 runs (36 atoms): 25 s (6 k-points, spin-polarised) and 35 s (24 k-points, light settings) on 4 vCPUs.", "Our DFT code, r²SCAN relaxation, 2 runs (36 atoms, spin-polarised): 27 s (24 k-points, 6 steps) and 30 s (48 k-points, 5 steps) on 16 vCPUs (AMD EPYC).", "Our DFT code, PBE0 single point, 2 runs (72 atoms, 3 k-points, spin-polarised): 5.0 to 5.5 min each on 32 vCPUs (AMD EPYC).", "Our DFT code, PBE0 single point, 2 runs (36 atoms, 6 k-points, spin-polarised): 2.5 to 3.0 min each on 16 vCPUs (AMD EPYC).", "Our DFT code, PBEsol+U single point, 2 runs (72 atoms, 4 k-points, spin-polarised): 42 to 46 s each on 16 vCPUs.", "Our DFT code, PBEsol+U single point, 2 runs (36 atoms, 8 k-points, spin-polarised): 35 to 94 s each on 4 vCPUs (Intel Xeon).", "Our DFT code, PBEsol+U search for the lowest filling of the orbitals, 2 runs (spin-polarised, light settings): 44 s (36 atoms, 8 k-points) and 2.1 min (72 atoms, 4 k-points) on 4 vCPUs (Intel Xeon).", "Our DFT code, PBE0 relaxation (72 atoms, 3 k-points, spin-polarised, 6 steps): 18 min on 32 vCPUs (AMD EPYC).", "Our DFT code, PBE0 relaxation (36 atoms, 6 k-points, spin-polarised, 6 steps): 9.8 min on 16 vCPUs (AMD EPYC).", "Our DFT code, r²SCAN single point with band energies, 3 runs (72 atoms, 48 k-points, spin-polarised): from 92 s (bands at 22 k-points) to 2.8 min (bands at 55 k-points) on 16 vCPUs (AMD EPYC), summing to 6.3 min.", "Our DFT code, PBE0 single point with band energies (72 atoms, 4 k-points, bands at 3 k-points, spin-polarised): 20 min on 32 vCPUs (AMD EPYC).", "Together these used 36 vCPU-hours."]}}